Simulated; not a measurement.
{"formula": "ScHfC", "space_group": "Pmmn", "property": "optical response and colour of a metal", "method": {"name": "r²SCAN", "program": "dft", "known_error": "In our tests on 21 metals, its reflectance near 633 nm missed the measured one by 4 percentage points in the median, but by 19 to 28 in copper, TiN and AuAl₂, and in an earlier test by 38 in VN."}, "notes": ["The spectrum is that of independent particles, without local fields or spin–orbit coupling. The free electrons' damping isn't calculated, but taken as 0.1 eV. The transitions between bands are smeared by 0.1 eV, and their lifetimes, which would smooth peaks and dips, are left out.", "A reflectance is a flat surface's at normal incidence, and the colour is that of its mirror reflection in daylight. They and ε are means over polarisations. The film is free-standing and has that mean ε, and the sunlight is AM1.5G. The sphere is far smaller than the wavelength, and a value for a range is a mean over photon energy.", "The lowest plasmon is taken as the first energy at which ε₁ rises through zero with an ε₂ under 2, or under 5 if that zero is sharp. The strongest peak of energy loss can lie far higher. Over 8 eV ε₁ often grazes zero, so the plasmon can be many eV wide, and another zero could have counted. Its energy hasn't been tested against measurement."], "structure": {"origin_choice": 2, "cell": {"a": 3.322, "b": 4.609, "c": 6.621}, "sites": [["Sc", "2a", 0.25, 0.25, 0.1382], ["Hf", "2a", 0.25, 0.25, 0.6072], ["C", "2b", 0.25, 0.75, 0.6252]], "relaxed_in": "r²SCAN", "starting_structure": "a calculated one from the Alexandria database"}, "values": {"unscreened_plasma_energy_of_free_electrons_eV": 3.38, "least_unscreened_plasma_energy_over_polarisations_eV": 2.39, "polarisation_of_plasmon_and_onset": "along a", "lowest_plasmon_eV": 14.83, "interband_onset_eV": null, "reflectance_percent": {"450 nm": 32, "550 nm": 43, "633 nm": 44, "650 nm": 45}, "permittivity_at_633_nm": {"ε1": 0.04, "ε2": 11}, "interband_ε2": {"0.5 eV": 9.9, "0.75 eV": 18, "1 eV": 26, "1.25 eV": 22, "1.5 eV": 19, "2 eV": 11, "3 eV": 7.5, "5 eV": 8.6}, "colour_CIELAB": {"L*": 71, "a*": 0, "b*": 11, "C*": 11}, "sunlight_absorbed_by_an_opaque_piece_percent": 52, "daylight_through_a_10_nm_film_percent": 41, "width_of_hyperbolic_range_eV": 0.0, "absorption_of_a_small_sphere_in_water_um2_per_um3": {"400 to 700 nm": 22, "700 to 1350 nm": 7.0}, "mean_interband_ε2_from_800_to_2500_nm": 20}, "ground_state": {"method": "r²SCAN", "program": "dft", "energy_above_hull_meV_per_atom": 45, "magnetic_order": "none"}, "notes_on_the_results": {"notes": ["The free electrons' plasma energy is 3.38 eV (4.0 along a, 3.6 along b and 2.4 along c). The plasmon is given for light polarised along a, where the crystal conducts best. That polarisation's ε₁ first rises through zero at 2.44 eV, but with an ε₂ of 6.0 that is too damped to count as a plasmon. The lowest zero that is sharp, or has little loss, is the plasmon at 14.83 eV.", "Up to 8 eV, the mean ε₂ of the transitions between bands has local peaks of 26 at 1.0 eV and 8.6 at 5.1 eV. For light polarised along a, the ε₂ of the transitions between bands is already over 1 at 0.3 eV, the lowest energy that is looked at, so no onset is given. A clear window, in which it stays under 1 just above the plasmon, is looked for only where the plasmon lies under 5 eV.", "At 633 nm, by axis, ε is −0.62 + 9.7i along a, 3.9 + 9.8i along b and −3.1 + 15i along c. Depending on the polarisation, it reflects 43% along a, 36% along b and 54% along c, a contrast of 17 points by the unrounded values.", "The absorption of a small sphere of it in water has no strong, clear peak between 0.5 and 5 eV. The sphere's plasmon needs ε₁ near −3.5 and a small ε₂.", "From 0.45 eV to 2.44 eV, ε₁ is negative for one polarisation and positive for another, and that is the widest of several such stretches. But to count as hyperbolic it has to be larger in size than ε₂ in both, and no such range is 0.05 eV wide. Within that stretch it comes nearest at 0.55 eV, where ε is −26 + 26i along a, −11 + 16i along b and 12 + 11i along c."]}, "run_times": {"this_property": ["r²SCAN single point with independent-particle optics (6 atoms, 600 k-points, 300-point k-mesh for the optics, 93 bands, k·p interpolation between the k-points): 58 s on 4 vCPUs (AMD EPYC)."]}}